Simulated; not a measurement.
{"formula": "TlMgFeCl5", "space_group": "C2/c", "property": "magnetic ordering temperature, exchange couplings and magnons", "method": {"name": "r²SCAN+U+rVV10 (U = 2.5 eV on Fe) fit to collinear orders' energies, with a classical Monte Carlo", "program": "The DFT code and UppASD 6.0.2", "known_error": "On oxides and fluorides with a U it was mostly too low, and came within a quarter of the measured ordering temperature for 7 of 9 in our first test but only 1 of 11 in a second, where it gave 0.1 to 2 times the measured one, and it was far too high for a ferromagnetic iodide."}, "notes": ["These values belong to the calculated collinear order, which may well not be the real one, and another order would have others.", "The couplings are from the energies of collinear orders, with the relaxed crystal held. 16 runs were made, in cells of up to 32 atoms. The k-meshes have 12 to 24 points.", "The Curie–Weiss temperature is much rougher than an ordering temperature, and can have the wrong sign where couplings compete.", "A coupling's neighbours are the number of such pairs that an atom of its first site has, on average.", "With the same couplings, quantum spins S would have mean-field and Curie–Weiss temperatures (S + 1)/S times as large as these classical ones.", "With a U the couplings and magnons may still be too strong. Classical spins order too low, which can hide that in the temperature.", "The values leave out spin–orbit coupling.", "The remaining notes are on the crystal's structure and ground state.", "In our tests on five chlorides and bromides, the gap in r²SCAN with a U was up to 1.5 eV too narrow.", "r²SCAN+U+rVV10 can choose the wrong magnetic order, or give one to a crystal that really has none."], "caution": "Some of these results are doubtful; see the notes after them.", "values": {"neel_temperature_K": null, "mean_field_temperature_K": null, "curie_weiss_temperature_K": -3.0, "model_keeps_the_order": null, "magnon_bandwidth_meV": null, "mean_spins_with_what_they_induce_μB": {"Fe": 4.0}, "chief_couplings": [{"pair": "Fe–Fe", "distance_Å": 5.26, "neighbours": 2, "spins": "parallel", "J_meV": -0.04}, {"pair": "Fe–Fe", "distance_Å": 6.15, "neighbours": 2, "spins": "opposed", "J_meV": -0.05}, {"pair": "Fe–Fe", "distance_Å": 7.1, "neighbours": 4, "spins": "opposed", "J_meV": -0.14}, {"pair": "Fe–Fe", "distance_Å": 9.08, "neighbours": 2, "spins": "parallel", "J_meV": -0.02}]}, "structure": {"cell": {"a": 8.429, "b": 11.42, "c": 9.085, "beta": 110.2}, "sites": [["Tl", "4e", 0, 0.3407, 0.25], ["Mg", "4a", 0, 0, 0], ["Fe", "4e", 0, 0.6813, 0.25], ["Cl", "4e", 0, 0.0702, 0.25], ["Cl", "8f", 0.1105, 0.2004, 0.6012], ["Cl", "8f", 0.1924, 0.4281, 0.9488]], "relaxed_in": "r²SCAN+U+rVV10 (U = 2.5 eV on Fe)", "starting_structure": "a calculated one from the Alexandria database"}, "ground_state": {"method": "r²SCAN+U+rVV10", "program": "dft", "energy_above_hull_meV_per_atom": 61, "magnetic_order": "antiferromagnetic"}, "notes_on_the_results": {"notes": ["They are fitted to E = −Σ J e·e over pairs of unit vectors, so a positive J favours parallel spins. There are 7 couplings, out to 9.1 Å, which take in those of longer bonds. Of the couplings, 3 are too small to tell from none, and taken as none. The fit has no separate term for one bond within that reach, at 9.08 Å, so its coupling is either missing or taken in by others. The fit misses the energies by 0.02 meV per spin, where those energies span 0.69 meV per spin.", "All of one atom's couplings add up to: Fe +0.54 meV. In such a sum each counts as positive where it favours this order. In the model, parallel spins lie 0.66 meV per spin above this order, with the structure held.", "Cooled in UppASD, the model ends in a spiral or canted state, 0.04 meV per spin below this order. That gain is 11.8% of the cooled state's energy. In that state the Fe–Fe pairs at 6.15 Å that are opposed in this order have a mean cosine of −0.12, and the Fe–Fe pairs at 9.08 Å that are parallel in this order have a mean cosine of −0.97. The gain is under twice what the fit misses its own energies by, so it doesn't show which state is really lower.", "In a classical Monte Carlo (UppASD) the cooled state orders at 1.5 K, against 2.4 K in mean field. Since that state isn't the collinear order that was calculated, neither of its temperatures is given as a value."]}, "run_times": {"this_property": ["r²SCAN+U+rVV10 single point, 14 runs (32 atoms, spin-polarised): from 14 s (12 k-points) to 39 s (18 k-points) on 16 vCPUs, summing to 5.8 min.", "r²SCAN+U+rVV10 single point, 2 runs (16 atoms, 24 k-points, spin-polarised): 18 to 28 s each on 4 vCPUs (Intel Xeon).", "UppASD, classical Heisenberg Monte Carlo temperature scan with the model's ground state (4 spins and 20 couplings per cell, supercells of some thousands of spins): 1.9 min on 16 vCPUs (AMD EPYC).", "Together these used 2.1 vCPU-hours."]}}